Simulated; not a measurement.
{"formula": "FePO4", "space_group": "Pnma", "property": "relaxed structure and formation energy", "method": {"name": "r²SCAN+U (U = 2.5 eV on Fe)", "program": "dft", "known_error": "On oxides and halides with a U in our tests, it missed measured formation enthalpies by 0.03 eV per atom and volumes by 1% on average. Its competing phases and elements may have used any of our builds. Put on one zero, their energies agreed within 0.13 meV per atom in nine of ten, but about one magnetic run in fifty ended in another state."}, "notes": ["A learned potential took the relaxation's first steps, and DFT finished it. No distortion of lower symmetry was looked for, except any that an order of spins or orbitals brings, so the crystal may be unstable against one.", "The hull is built from a list of measured and predicted phases of these elements, in the same method. Most of those were relaxed by a learned potential and then loosely by DFT, which in a few left the potential's cell as it was.", "The energies of the metals with a U, and of O₂, F₂ and Cl₂, each have a shift that is fitted to measured formation enthalpies.", "A label such as O1 counts that element's sites, in the structure's order.", "A crystal with this formula and space group has been made, but this one began from another, predicted structure, and needn't have the same arrangement of atoms.", "The formation energy is relative to Fe's fitted energy, black P (measured enthalpies usually start from red P or else from white P, which lies higher) and O₂'s fitted energy.", "The relaxed crystal is itself among the listed phases, one from the Materials Project.", "In our tests on oxides, the gap in r²SCAN with a U missed measured ones by 0.5 eV on average, and was about as often too wide as too narrow.", "r²SCAN+U can choose the wrong magnetic order, or give one to a crystal that really has none."], "values": {"formation_energy_eV_per_atom": -2.188, "energy_above_hull_meV_per_atom": 9, "band_gap_eV": 2.31, "gap_is_direct": false, "least_direct_gap_eV": 2.34, "density_g_per_cm3": 3.77, "volume_Å3_per_atom": 11.07, "magnetic_order": "antiferromagnetic", "kind_of_order_is_decided_in_this_method": true, "net_moment_μB_per_formula_unit": 0.0, "dimensions_of_bonding": 3, "is_polar": false, "nearest_neighbours_Å": {"P–O": 1.52, "Fe–O": 1.9}, "neighbours": {"Fe": "6 O (2 at 1.90, 2 at 2.06 and 2 at 2.18 Å) [FeO₆ octahedron, uneven bonds, angles 76 to 104°]", "P": "4 O (2 at 1.52, 1 at 1.55 and 1 at 1.57 Å)", "O1": "1 P at 1.55 Å and 2 Fe at 2.18 Å", "O2": "1 P at 1.57 Å and 2 Fe at 2.06 Å", "O3": "1 P at 1.52 Å and 1 Fe at 1.90 Å (P–O–Fe 134°)"}, "shortest_distances_of_other_pairs_Å": {"Fe–Fe": 3.25}, "lowest_mixture_of_other_formulas": [{"formula": "Fe4(P2O7)3", "space_group": "P2_1/c", "share_of_atoms": 0.646, "formation_energy_eV_per_atom": -2.243, "structure_is_from": "the Materials Project"}, {"formula": "Fe4O3(PO4)2", "space_group": "P-1", "share_of_atoms": 0.354, "formation_energy_eV_per_atom": -2.043, "structure_is_by_analogy": true}], "energy_above_that_mixture_meV_per_atom": -16}, "measured": ["Measured: density 3.75 g/cm³ (η, crystal structure).", "Measured: density 3.672 g/cm³ (heterosite, calculated from X-ray cell).", "Measured: density 3.69 g/cm³ (η, crystal structure).", "Measured: formation enthalpy -299.6 kcal/mol (heterosite).", "Measured: formation enthalpy -299.6 kcal/mol, or -2.165 eV/atom (heterosite).", "Measured: volume 11.32 Å³/atom (diffraction)."], "structure": {"cell": {"a": 8.643, "b": 6.509, "c": 4.721}, "sites": [["Fe", "4a", 0, 0, 0], ["P", "4c", 0.1767, 0.25, 0.4728], ["O", "4c", 0.1196, 0.25, 0.7844], ["O", "4c", 0.3575, 0.25, 0.4418], ["O", "8d", 0.1213, 0.0551, 0.3275]], "relaxed_in": "r²SCAN+U (U = 2.5 eV on Fe)", "before_relaxation": {"source": "a calculated one from the Alexandria database", "space_group": "Pnma", "cell": {"a": 8.731, "b": 6.583, "c": 4.779}, "sites": [["Fe", "4a", 0, 0, 0], ["P", "4c", 0.1758, 0.25, 0.4718], ["O", "4c", 0.1188, 0.25, 0.7825], ["O", "4c", 0.3562, 0.25, 0.4433], ["O", "8d", 0.1204, 0.0561, 0.3264]]}}, "notes_on_the_results": {"notes": ["Through its 6 O, Fe shares edges with 2 Fe, and corners with 6 P. Through its 4 O, P shares corners with 6 Fe.", "The crystal lies 9 meV per atom above another structure of this formula, one from the Materials Project in space group P-1. That structure has a formation energy of −2.197 eV per atom and 13.0 Å³ per atom, and is listed with 12 atoms in its primitive cell. On its own mesh of k-points, that structure's gap is 2.9 eV in r²SCAN+U (a full calculation may find another magnetic order, and a gap that differs by about 1 eV).", "Occupations of the d shells' natural orbitals, out of 1 for each spin, with U = 2.5 eV on Fe: Fe, majority 1.00 × 2, 0.99 × 3 and minority 0.26, 0.20, 0.13, 0.09, 0.04.", "The band gap is indirect, from the zone-boundary point k = (0, 0.5, 0) to the zone-boundary point k = (0.5, 0, 0.5). The least direct gap lies at the zone-boundary point k = (0, 0.5, 0). Here k is in the reciprocal axes of the conventional cell."]}, "run_times": {"relaxation_and_ground_state": ["The learned potential PET-OMat, first guess at the structure, which DFT may not use (24 atoms): 9 s on 4 vCPUs (Intel Xeon).", "r²SCAN+U single point, 11 runs (24 atoms): from 8 s (36 k-points, light settings) to 21 s (36 k-points, spin-polarised) on 4 vCPUs (Intel Xeon), summing to 3.1 min.", "r²SCAN+U single point, 13 runs (spin-polarised): from 6 s (48 atoms, 3×3×3 k-mesh, light settings) to 30 s (24 atoms, 144 k-points) on 16 vCPUs, summing to 3.6 min.", "r²SCAN+U relaxation, 3 runs (24 atoms, spin-polarised): from 6 s to 24 s (both of those: 36 k-points, 5 steps) on 16 vCPUs, summing to 53 s.", "r²SCAN+U search for the lowest filling of the orbitals (24 atoms, 12 k-points, spin-polarised, light settings): 27 s on 4 vCPUs (Intel Xeon).", "r²SCAN+U single point with band energies, 2 runs (24 atoms, 144 k-points, spin-polarised): 40 s (bands at 49 k-points) and 51 s (bands at 97 k-points) on 16 vCPUs (Intel Xeon).", "Together these used 1.9 vCPU-hours."]}}